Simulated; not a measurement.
{"formula": "BaSr7Mn3Ti5O24", "space_group": "Cm", "property": "band gap and magnetic moments under pressure", "method": {"name": "r²SCAN+U (U = 1.7 eV on Mn and 1.4 eV on Ti), from cells of slightly less and more volume with the shape and atoms relaxed, at 0 K", "program": "dft", "known_error": "In our tests of r²SCAN on nine mostly stiff crystals without moments, the gap's dE/d ln V was on average 1.0 eV from the measured one and its dE/dP 7 meV per GPa, though a soft crystal's error per GPa can be many times that, and those tests say nothing of a magnet's slopes."}, "notes": ["The remaining notes are on the crystal's structure and ground state.", "In our tests on oxides, the gap in r²SCAN with a U missed measured ones by 0.5 eV on average, and was about as often too wide as too narrow.", "r²SCAN+U can choose the wrong magnetic order, or give one to a crystal that really has none."], "caution": "Some of these results are doubtful; see the notes after them.", "values": {"gap_slope_with_pressure_meV_per_GPa": null, "gap_slope_with_log_volume_eV": null, "least_direct_gap_slope_with_log_volume_eV": null, "log_moment_slope_with_log_volume": 0.49, "hydrostatic_bulk_modulus_GPa": 184}, "structure": {"cell": {"a": 10.983, "b": 10.981, "c": 7.757, "beta": 90.01}, "sites": [["Ba", "2a", 0, 0, 0.0001], ["Sr", "2a", 0.0002, 0, 0.4914], ["Sr", "2a", 0.4969, 0, 0.0005], ["Sr", "2a", 0.4971, 0, 0.4918], ["Sr", "4b", 0.2489, 0.2482, 0.0012], ["Sr", "4b", 0.2488, 0.2486, 0.4919], ["Mn", "2a", 0.25, 0, 0.2471], ["Mn", "4b", 0.4983, 0.2487, 0.2471], ["Ti", "2a", 0.2498, 0, 0.7438], ["Ti", "2a", 0.7464, 0, 0.2474], ["Ti", "2a", 0.7475, 0, 0.7452], ["Ti", "4b", 0.4987, 0.2488, 0.7441], ["O", "2a", 0.2506, 0, 0.4916], ["O", "2a", 0.252, 0, 1.0024], ["O", "2a", 0.7456, 0, 0.9983], ["O", "2a", 0.7481, 0, 0.495], ["O", "4b", 0.1213, 0.3736, 0.2481], ["O", "4b", 0.1231, 0.3753, 0.7452], ["O", "4b", 0.1257, 0.1263, 0.743], ["O", "4b", 0.1266, 0.1268, 0.2517], ["O", "4b", 0.3727, 0.3732, 0.7438], ["O", "4b", 0.3743, 0.3709, 0.2499], ["O", "4b", 0.3743, 0.1242, 0.746], ["O", "4b", 0.3744, 0.1242, 0.2473], ["O", "4b", 0.4993, 0.2466, 1.0019], ["O", "4b", 0.4985, 0.2487, 0.4918]], "relaxed_in": "r²SCAN+U (U = 1.7 eV on Mn and 1.4 eV on Ti)", "starting_structure": "a calculated one from the Materials Project"}, "ground_state": {"method": "r²SCAN+U", "program": "dft", "energy_above_hull_meV_per_atom": 21, "band_gap_eV": 0.9, "magnetic_order": "antiferromagnetic"}, "notes_on_the_results": {"notes": ["With 2% less and more volume (steps of 0.02 in ln V), and the shape and atoms relaxed, in the same magnetic order, the pressure changes by +3.88 and −3.47 GPa, which is a bulk modulus of 184 GPa. Each 1% of volume changes a by 0.34%, b by 0.33% and c by 0.33%, and the angles too.", "The r²SCAN+U gap changes by +100 meV when squeezed and by −65 meV when stretched. Those make no single slope. The squeezed side alone gives a dE/d ln V of −5.02 eV and the stretched side −3.27, and neither counts as a result.", "The least direct gap is given no slope, since the cell folds the bands of a smaller one.", "The integral of the spin density's size, which is 0.25 μB per atom, changes by −0.93% when squeezed and by +1.05% when stretched, so d ln m/d ln V is 0.49."]}, "run_times": {"this_property": ["r²SCAN+U relaxation in a fixed cell, 9 runs (80 atoms, 48 k-points, spin-polarised): from 5.5 min (6 steps) to 11 min (5 steps) on 16 vCPUs, summing to 64 min.", "r²SCAN+U single point with band energies, 3 runs (80 atoms, 48 k-points, spin-polarised): from 3.5 min (bands at 31 k-points) to 4.7 min (bands at 26 k-points) on 16 vCPUs, summing to 12 min.", "Together these used 20 vCPU-hours."]}}